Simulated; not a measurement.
{"subject": "Diffusion of one Re adatom on bare anatase TiO₂(101)", "series": ["Adatoms on bare anatase TiO₂(101), in which the adatom changes", "Re adatoms on bare faces of compounds and semiconductors, in which the substrate changes"], "substrate": "The cell has Ti₄₈O₉₆ and one adatom, in 11.33 × 10.25 Å at 90°, and is 28.3 Å high. The slab was cut from the bulk crystal, with 4 corrugated layers, of which the lowest is held. Its back is bare. Its lattice constants are r²SCAN+rVV10's. The clean slab was relaxed in each semilocal method, also from one random shake, which found nothing lower by over 0.02 eV.", "method": {"r²SCAN+rVV10": "Plane-wave PAW in the DFT code, with a cutoff of 570 eV (the middle of a smooth one), 2 × 2 k-points shifted off Γ, Gaussian smearing of 0.01 eV extrapolated to zero, and a dipole correction. Spin is collinear, with a free moment. Each site and saddle is converged to 0.03 eV/Å on DFT's own forces, and each saddle's DFT curvature along its path is negative or nearly zero, unless a doubt says otherwise. Forces had an SCF tolerance of 1e-6 eV an atom, which is looser than the default. Each energy had the default, and the program's search for lower electronic states.", "rev-vdW-DF2": "Converged in the same way in the same cell, with a cutoff of 510 eV. Its points began at r²SCAN+rVV10's, and it had no search of its own for other sites or paths.", "PBEsol": "Converged in the same way in the same cell, with a cutoff of 510 eV. Its points began at r²SCAN+rVV10's, and it had no search of its own for other sites or paths.", "HSE06+D3(BJ)": "Single points on r²SCAN+rVV10's structures, at 510 eV, with the search for lower electronic states. D3 has its published weights, under which its coefficients can jump along a path, so the barriers are HSE06's without it. Only each route's highest saddle was repeated.", "search": "The learned potential PET-MAD-S v1.6.0, corrected to this case's 156 r²SCAN+rVV10 points, proposed the structures. From 14 unlike places it found 9 sites and traced 21 paths between sites. Exchange with the surface's atoms isn't covered. Every energy here is DFT's, but which sites a saddle joins, and the stability of each point in other directions, rest on that corrected potential. Routes that stop at a minimum beneath the surface weren't sought.", "left_out": "The energies have no zero-point or thermal part, and no spin–orbit coupling. The cell is neutral, and the surface has no defects but those named."}, "known_errors": ["Against 87 measured barriers on flat faces, mostly of metals, r²SCAN+rVV10's median error is 26% (0.08 eV), more often too high than too low, which misses our mark of 20%. Between cases that share an adatom or a substrate and differ by over 0.1 eV, it has the right order in 169 of 186 pairs, with a mean error of 47% of the mean difference. The measurements have errors too, and those of different laboratories sometimes differ severalfold. Only 9 of them aren't on metals (Ge(001), Si(001), TiO2(110), graphene), and there the median error is 31% (0.09 eV), or 26% in PBEsol.", "Against 26 measured adsorption energies of metal atoms, nearly all on metals, r²SCAN+rVV10's median error is 26% (0.53 eV; always guessing the measured median gives 15%), and it binds too strongly in 21. That misses our mark of 10%.", "A harder search from other starts, begun on another potential, was made for 19 random cases of this sort (4 slower ones, on the less symmetric faces above all, had not ended, and may do worse). It changed 1 of 18 barriers by over 0.03 eV (+0.12 eV), and 3 more had a value in only one of the searches. Rearranged structures are only met by chance, and it met one over 0.1 eV below the usual search's lowest in 4 of those cases. In one its lowest site was 0.1 eV (3%) lower.", "Thicker or wider slabs of this sort weren't tried with an adatom."], "meanings": "An adsorption energy is from the clean slab and the free atom, and is negative where the atom binds. A barrier for hopping is the highest saddle on the lowest route that was found from the adatom's lowest site to a copy of it, less that site's energy. A structure counts as rearranged, and not as a site, if an atom of the slab has left its place, or if the adatom lies over 2 Å below where it would touch the slab from above (by covalent radii).", "doubts": ["Some of these results are doubtful; see the notes after them."], "energies_eV": {"barrier for hopping, in the easiest direction": {"r²SCAN+rVV10": 1.793, "rev-vdW-DF2": 2.197, "HSE06": 1.246}, "adsorption energy": {"r²SCAN+rVV10": -3.111, "rev-vdW-DF2": -3.491, "PBEsol": -4.273, "HSE06+D3(BJ)": -2.341}, "adsorption energy in the rearranged structure": {"r²SCAN+rVV10": -3.32}}, "not_found": ["PBEsol lacks a value where a point relaxed away to another place.", "r²SCAN+rVV10 has no barrier for hopping in any other direction, as the paths that were tried lead down into a rearranged structure."], "agreement_between_methods": ["The barrier for hopping spans 0.951 eV among these 3 methods, or 54% of their mean size.", "The adsorption energy spans 1.932 eV among these 4 methods, or 58% of their mean size.", "They agree on the sign of each energy that more than one of them gives."], "routes_in_r²SCAN+rVV10": {"barrier for hopping, in the easiest direction": "The route runs along [010]. On the corrected potential the route has 7 moves, of 0.4, 0.8, 1.5, 0.4, 0.5, 1.5 and 0.8 Å, and advances by (-3.8, 0.0) Å."}, "sites_and_saddles_in_r²SCAN+rVV10": {"lowest site": {"nearest_neighbours_A": "1 O at 1.94, 1 O at 1.97, 1 O at 2.02, 1 O at 2.07, 1 Ti at 2.47, 1 Ti at 2.53, 1 Ti at 2.87", "height_over_the_clean_slab's_outermost_atom_A": -0.04, "most_displaced_atom_of_the_slab": "O, by 0.36 Å", "adatom's_Bader_charge_e": 1.21, "adatom's_Hirshfeld_moment_muB": 0.02, "cell's_moment_muB": 1.0, "highest_filled_and_lowest_empty_level_at_the_sampled_k_points_from_the_vacuum_eV": {"HSE06+D3(BJ)": [-4.34, -4.07]}, "atoms_around_the_adatom_A": "Re 0.00 0.00 0.00; O -0.27 1.58 -1.10; O -0.28 -1.92 -0.35; O 2.01 0.07 0.18; O -2.07 0.06 0.09; Ti 1.72 -1.56 -0.86; Ti 1.70 1.20 -1.43; Ti -2.23 -1.58 -0.87; Ti -2.24 1.28 -1.50; O 1.88 -0.64 -2.38; O -2.23 -0.62 -2.35; O 1.66 3.05 -0.61; Ti -0.22 3.62 -0.76; O -2.14 3.08 -0.67; O 1.62 -3.49 -1.34; O 1.60 1.64 -3.39; O 3.59 1.64 -1.39"}, "saddle of the hop in the easiest direction": {"energy_over_the_lowest_site_eV": 1.793, "nearest_neighbours_A": "1 O at 1.88, 1 O at 2.38, 1 Ti at 2.43", "height_over_the_clean_slab's_outermost_atom_A": 1.21, "most_displaced_atom_of_the_slab": "O, by 0.26 Å", "adatom's_Bader_charge_e": 0.63, "adatom's_Hirshfeld_moment_muB": 3.05, "cell's_moment_muB": 3.0, "highest_filled_and_lowest_empty_level_at_the_sampled_k_points_from_the_vacuum_eV": {"r²SCAN+rVV10": [-4.55, -4.37], "HSE06+D3(BJ)": [-4.72, -3.99]}, "adatom's_rough_share_of_the_motion_along_the_path": 0.73, "atoms_around_the_adatom_A": "Re 0.00 0.00 0.00; O -1.05 1.13 -1.07; O 0.95 -1.24 -1.80; Ti -1.07 -0.80 -2.03; O 2.72 0.88 -1.21; Ti -1.05 2.12 -2.68; Ti 2.81 -0.71 -2.12; O 0.86 2.47 -2.58; O -1.01 0.34 -3.52; O -2.96 -1.22 -1.86; O -1.02 -2.65 -2.63; Ti 0.89 -3.05 -2.64"}, "other site 1": {"energy_over_the_lowest_site_eV": 1.765, "nearest_neighbours_A": "1 O at 1.84, 1 Ti at 2.47", "height_over_the_clean_slab's_outermost_atom_A": 1.58, "most_displaced_atom_of_the_slab": "O, by 0.29 Å", "adatom's_Bader_charge_e": 0.48, "adatom's_Hirshfeld_moment_muB": 3.01, "cell's_moment_muB": 3.0, "highest_filled_and_lowest_empty_level_at_the_sampled_k_points_from_the_vacuum_eV": {"r²SCAN+rVV10": [-4.54, -4.07]}, "atoms_around_the_adatom_A": "Re 0.00 0.00 0.00; O 0.01 1.17 -1.42; Ti 0.01 -0.78 -2.34; O -1.94 -1.18 -2.32; O 1.95 -1.18 -2.32; Ti 0.01 2.15 -3.07; O 0.01 0.38 -3.86; O 0.01 -2.62 -2.94; O -3.75 0.91 -1.59; O 3.76 0.91 -1.59"}, "rearranged structure": {"energy_over_the_lowest_site_eV": -0.209, "nearest_neighbours_A": "1 O at 1.95, 1 O at 2.02, 1 O at 2.07, 1 O at 2.11, 1 Ti at 2.45, 1 O at 2.55, 1 Ti at 2.69", "height_over_the_clean_slab's_outermost_atom_A": -0.43, "most_displaced_atom_of_the_slab": "Ti, by 2.21 Å, with its neighbours 1 O at 1.90, 1 O at 1.94, 1 O at 1.98, 1 O at 2.01, 1 O at 2.06, 1 Re at 2.45, 1 Ti at 2.89, 1 Ti at 2.99, 1 Ti at 3.02 Å", "adatom's_Bader_charge_e": 1.38, "adatom's_Hirshfeld_moment_muB": 1.68, "cell's_moment_muB": 1.0, "highest_filled_and_lowest_empty_level_at_the_sampled_k_points_from_the_vacuum_eV": {"r²SCAN+rVV10": [-5.02, -4.9]}, "atoms_around_the_adatom_A": "Re 0.00 0.00 0.00; O -0.03 1.90 0.41; O 2.00 -0.14 0.25; O -2.06 -0.19 -0.05; O -0.20 -1.89 -0.91; Ti -0.14 -0.53 -2.39; O -0.15 1.42 -2.11; Ti 1.81 -1.86 -0.72; Ti -2.17 -2.06 -0.72; Ti -0.09 3.06 -0.93; O 1.55 -1.28 -2.85; O -1.84 -1.32 -2.90; O 1.80 -3.18 0.56; Ti 3.72 0.45 -0.35; Ti -3.88 0.41 -0.41; O -2.14 -3.28 0.58; O 1.77 3.57 -0.95; O 3.68 -1.53 -1.03; O -2.00 3.52 -0.93"}}, "clean_surface": {"band_edges_on_a_Γ_centred_2x2_mesh_from_the_vacuum_eV": {"r²SCAN+rVV10": [-7.74, -4.99], "HSE06+D3(BJ)": [-8.47, -4.58]}, "the_same_at_the_k_points_of_the_adatom's_runs,_which_can_miss_the_edges": {"r²SCAN+rVV10": [-7.77, -4.86], "HSE06+D3(BJ)": [-8.5, -4.44]}}, "free_atom": {"moment_muB": {"r²SCAN+rVV10": 5.0, "rev-vdW-DF2": 5.0, "PBEsol": 5.0, "HSE06+D3(BJ)": 5.0}}, "notes_on_the_results": {"doubts": ["The search in r²SCAN+rVV10 ended with a site or path that DFT hadn't converged and that might change a barrier.", "In r²SCAN+rVV10 the routes are those of an earlier round of the search. The last round's corrected potential lost one of them, or put its site or top at a point that DFT hadn't converged, within 0.1 eV.", "The search met a structure in which the atom has gone beneath the surface, or displaced or reacted with its atoms, and which is 0.21 eV lower in r²SCAN+rVV10. So any barriers are those of a metastable adatom, and the barrier to that structure, which wasn't calculated, may be lower.", "In r²SCAN+rVV10 a path between sites that is lower than the hop leads down into a rearranged structure, on the corrected potential. It wasn't counted as a hop, so the atom may well sink or react before it hops, and no rates are given.", "At the lowest site the atom lies within the top layers, with six or more of their atoms around it, so it is no ordinary adatom.", "For the lowest site, the program warned in HSE06+D3(BJ) that the gap may close between the k-points.", "In r²SCAN+rVV10, rev-vdW-DF2, PBEsol and HSE06+D3(BJ) the spin differs between a site and its saddle. The barrier assumes that it changes freely, and a crossing of the two states elsewhere on the path could lie higher."]}, "run_times": ["r²SCAN+rVV10 relaxation of a clean slab (144 atoms): 575 s on 16 vCPUs (Intel Xeon).", "search for sites and paths on the learned potential PET-MAD-S v1.6.0 (145 atoms): 717 s on 16 vCPUs (Intel Xeon).", "r²SCAN+rVV10 single points that steer the search in the DFT code, 8 runs (145 atoms): 405 to 1,163 s each on 16 vCPUs (AMD EPYC, AMD EPYC 9755, Intel Xeon).", "search for sites and paths on the learned potential PET-MAD-S v1.6.0, corrected to the DFT points so far, 10 runs (145 atoms): 2,246 to 20,372 s each on 16 vCPUs (AMD EPYC, Intel Xeon).", "r²SCAN+rVV10 points that settle a minimum, and its search for lower states, in the DFT code, 5 runs (145 atoms): 79 to 171 s each on one H100.", "r²SCAN+rVV10 points that settle a saddle, and its search for lower states, in the DFT code, 13 runs (145 atoms): 85 to 182 s each on one H100.", "r²SCAN+rVV10 single points that steer the search in the DFT code, 4 runs (145 atoms): 20 to 37 s each on one H100.", "r²SCAN+rVV10 single point of a clean slab, with the search for lower states, in the DFT code (144 atoms): 631 s on 16 vCPUs (Intel Xeon).", "r²SCAN+rVV10 states of a free atom in the DFT code (1 atoms): 43 s on 8 vCPUs (AMD EPYC).", "r²SCAN+rVV10 single point of a clean slab, for its band edges, in the DFT code (144 atoms): 10 s on one H200.", "r²SCAN+rVV10 single points for the adatom's vibrations in the DFT code, 2 runs (145 atoms): 39 to 50 s each on one H100.", "rev-vdW-DF2 relaxation of a clean slab, 2 runs (144 atoms): 95 to 493 s each on 16 vCPUs (AMD EPYC 9755, Intel Xeon).", "rev-vdW-DF2 single point of a clean slab, with the search for lower states, in the DFT code (144 atoms): 409 s on 16 vCPUs (Intel Xeon).", "rev-vdW-DF2 states of a free atom in the DFT code (1 atoms): 25 s on 8 vCPUs (AMD EPYC).", "rev-vdW-DF2 points that settle a minimum, and its search for lower states, in the DFT code (145 atoms): 102 s on one H100.", "rev-vdW-DF2 points that settle a saddle, and its search for lower states, in the DFT code (145 atoms): 126 s on one H100.", "PBEsol relaxation of a clean slab, 2 runs (144 atoms): 51 to 389 s each on 16 vCPUs (AMD EPYC 9755).", "PBEsol single point of a clean slab, with the search for lower states, in the DFT code (144 atoms): 182 s on 16 vCPUs (Intel Xeon 6975P-C).", "PBEsol states of a free atom in the DFT code (1 atoms): 14 s on 8 vCPUs (AMD EPYC).", "PBEsol points that settle a minimum, and its search for lower states, in the DFT code (145 atoms): 86 s on one H100.", "PBEsol points that settle a saddle, and its search for lower states, in the DFT code (145 atoms): 133 s on one H100.", "HSE06+D3(BJ) single point of a clean slab, with the search for lower states, in the DFT code (144 atoms): 79 s on one H100.", "HSE06+D3(BJ) states of a free atom in the DFT code (1 atoms): 29 s on 8 vCPUs (AMD EPYC).", "HSE06+D3(BJ) single point of a clean slab, for its band edges, in the DFT code (144 atoms): 15 s on one H100.", "HSE06+D3(BJ) single points, with the search for lower states, in the DFT code (145 atoms): 470 s on one H100."]}